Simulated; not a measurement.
{"formula": "UO2", "space_group": "Fm-3m", "property": "the band gap in the modified Becke–Johnson potential, a semilocal stand-in for a hybrid", "method": {"name": "the mBJ potential, starting from the crystal as relaxed in r²SCAN+U (U = 1 eV on uranium)", "program": "VASP 6.6.1", "run_in": "mBJ", "in_general": "Tran and Blaha's potential (2009) is made for gaps. It is self-consistent on the ground state's structure and magnetic order, without spin–orbit coupling. In our tests against measured gaps, it erred by 0.2 eV without bias for 29 common s–p semiconductors, where r²SCAN was 0.55 too low. mBJ averaged 0.7 too low for wide-gap insulators, 0.4 for empty d shells and 1.3 for copper(I). Open d shells can be far off. VASP gives the potential and its levels, and our own scripts find the band edges.", "caveats": ["In an insulator, potentials of this kind put the f levels of U too near the Fermi level. So a real gap that involves them usually comes out too small, and is often missing where the shell holds electrons. With a partly filled shell mBJ's gap can also depend on the program. In our four tests, VASP and an all-electron code differed by 0.2 eV with Gd, and by 0.6 to 1.2 with Eu or Np, in both directions.", "The authors of mBJ fitted its two parameters to the measured band gaps of 23 solids, and this crystal may have been among them."]}, "notes": ["In an insulator, potentials of this kind put the f levels of U too near the Fermi level. So a real gap that involves them usually comes out too small, and is often missing where the shell holds electrons. With a partly filled shell mBJ's gap can also depend on the program. In our four tests, VASP and an all-electron code differed by 0.2 eV with Gd, and by 0.6 to 1.2 with Eu or Np, in both directions."], "structure": {"cell": {"a": 5.486}, "sites": [["U", "4a", 0, 0, 0], ["O", "8c", 0.25, 0.25, 0.25]], "relaxed_in": "r²SCAN+U (U = 1 eV on uranium)", "starting_structure": "a measured one from the Crystallography Open Database"}, "values": {"band_gap_in_mBJ_in_eV": 0.96, "excess_of_the_least_direct_gap_over_the_band_gap_in_mBJ_in_eV": 0}, "notes_on_the_results": {"notes": ["Band gap in mBJ, by VASP, on the structure and in the magnetic order that r²SCAN+U gave: 0.96 eV, direct. That is in the zone of the magnetic cell, which is twice as large as the crystal's primitive cell and folds its bands. It has no U, but was started by a run in r²SCAN with one, in the ground state's filling of the f orbitals, and kept that filling.", "The potential's strength c, which follows from the cell's mean of |∇ρ|/ρ, is 1.40. Becke and Johnson's own potential has c = 1.", "Band gap in r²SCAN+U itself, by our DFT code in the ground state: 1.21 eV, indirect.", "Moments within atomic spheres in mBJ: U 1.73 μB (r²SCAN+U has 1.70)."]}, "run_times": {"this_calculation": ["VASP, mBJ ground state and band-edge search, including its r²SCAN+U start (6 atoms, 108 k-points, spin-polarised): 4.0 min on 16 vCPUs (AMD EPYC)."]}}